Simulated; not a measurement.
{"formula": "Li2CoF5", "space_group": "C2/c", "property": "band gap", "method": {"name": "HSE06, without phonons or spin–orbit coupling", "program": "dft", "known_error": "In our tests on 44 magnetic insulators of 3d metals, HSE06 missed the measured gap, mostly an edge of absorption, by 0.7 eV on average, and was usually too wide."}, "notes": ["Whether the gap is direct is judged in the zone of the magnetic cell, which is twice as large as the crystal's primitive cell and folds its bands.", "Excitations within a partly filled d shell can absorb light far below this gap.", "The remaining notes are on the crystal's structure and ground state.", "r²SCAN+U can choose the wrong magnetic order, or give one to a crystal that really has none."], "structure": {"cell": {"a": 9.872, "b": 5.053, "c": 7.062, "beta": 112.16}, "sites": [["Li", "8f", 0.1299, 0.483, 0.2244], ["Co", "4a", 0, 0, 0], ["F", "4e", 0, 0.8194, 0.25], ["F", "8f", 0.0831, 0.3281, 0.452], ["F", "8f", 0.1824, 0.14, 0.1445]], "relaxed_in": "r²SCAN+U (U = 2.3 eV on Co)", "starting_structure": "a guess, made by putting other elements into another crystal's structure, and relaxing or resizing it with learned potentials"}, "values": {"band_gap_eV": 4.21, "gap_type": "direct", "least_direct_gap_eV": 4.21, "sizes_of_the_largest_moments_within_atomic_spheres_μB": {"Co": 3.17, "F": 0.14}}, "ground_state": {"method": "r²SCAN+U", "program": "dft", "energy_above_hull_meV_per_atom": 4, "band_gap_eV": 2.55, "magnetic_order": "antiferromagnetic"}, "run_times": {"this_property": ["HSE06 single point with band energies (32 atoms, 24 k-points, bands at 4 k-points, spin-polarised): 40 s on 16 vCPUs (AMD EPYC)."]}}